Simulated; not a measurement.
{"property": "core-level binding energies and their shifts (XPS)", "surface": "bare monoclinic HfO₂(-111)", "species": "WF6 (tungsten hexafluoride), after a reaction on the surface. It is split into F5W (bonded to the surface's Hf and O) and F (bonded to the surface's Hf). Within the adsorbate 1 W–F bond opened. Within the slab 2 Hf–O bonds opened.", "structure_from": "r²SCAN+rVV10 in our DFT code relaxed it, after a search with a learned potential. That search was for the whole adsorbate and met this product on the way, so other products may lie lower, and the barrier to it wasn't calculated. In that functional it lies at -3.06 eV from the clean slab and the free adsorbate.", "series": ["Core levels of the products of the adsorption of compounds of W on bare monoclinic HfO₂(-111), changing the ligands", "Core levels of the products of the adsorption of the compounds MF6 on bare monoclinic HfO₂(-111), changing the central atom M", "Core levels of the products of the adsorption of WF6 on bare oxides, changing the oxide", "Core levels of the products of the adsorption of WF6 on bare HfO₂, changing its form and face", "Core levels of the products of the adsorption of WF6 on monoclinic HfO₂(-111), changing how the surface is ended"], "slab": "The slab was cut from the bulk crystal, with 3 trilayers, of which the lowest is held. Its back is bare and relaxed. Here its cell has 72 O, 36 Hf, W and 6 F in all, on 1.31 nm², which makes 0.76 of the added species per nm².", "definition": "A binding energy is the energy that takes one electron out of that atom's core shell, with the other electrons relaxed and the nuclei held, as in the main line of an X-ray photoelectron spectrum (XPS). It counts from the clean face's vacuum level, with the substrate's own lines held where they are on the clean face, as spectra are aligned in practice. A measured spectrum counts from the sample's Fermi level, and so lies several eV lower, so it's the distances between the lines here, the substrate's included, that compare with one. A shift is this line less the other, so that a positive one is a higher binding energy. Its initial-state part is the change in the depth of the shell's Kohn–Sham level without a hole, and its final-state part is the rest, which is negative where the hole is better screened. Satellites, multiplets and vibrations are left out.", "method": "Plane-wave PAW DFT in VASP 6.6.1, in r²SCAN, HSE06 and PBEsol, all on that one structure, with a cutoff of 450 eV, real-space projectors, Gaussian smearing of 0.05 eV, the Γ point, and the Coulomb kernel cut off across the vacuum. The PAW files are O, Hf_sv_GW, W_sv_GW and F. Each energy is the difference of two self-consistent total energies, with and without the hole (ΔSCF). The hole is spherical and has no spin, and the rest of the core is frozen. The runs have no spin. The electron leaves the slab. Our own classical correction turns the thin slab, with a hole in every cell, into a thick solid with one hole. It treats the hole as a charge in a layered dielectric (after Komsa and Pasquarello, Phys. Rev. Lett. 110, 095505, 2013), whose permittivity is the slab's own answer to a field in r²SCAN. With a hole the bands' fillings are held, with few or no empty bands, so VASP's warnings of too few bands and of their order are expected. The energy is minimised until a step gains under 3 meV, or for at most 16 steps (twice, if those still gain over 30), in PBEsol from the ground state's orbitals, and then in each other functional from the last one's. That aims at the state which grows out of the ground state, though where the hole pulls an empty level down, electrons can drift into it. Charges are Bader's, from critic2, and count the hole's own. They're only a rough guide to a shift, since a hole makes its atom's basin swell, and the border between two atoms of one element moves easily. So a species' gain of Bader electrons overstates what the hole draws from the slab, most of all where its atom is bonded to the surface. A bond here is a distance within about 0.4 Å of the sum of two covalent radii.", "scale": "The calculation gives only differences, so each functional is made to match one measured line of each element, which no shift depends on: W 4f7/2 at 31.4 eV from the Fermi level in tungsten (as given by the X-Ray Data Booklet), with HSE06 made to match r²SCAN on a smaller cell of it; F 1s at 694.31 eV in HF gas (as given by Beach, 1985); Hf 4f7/2 at 14.2 eV from the Fermi level in hafnium (as given by the X-Ray Data Booklet), with HSE06 made to match r²SCAN on HfCl4 gas instead; O 1s at 539.9 eV in H2O gas (as given by Ozaki et al., 2016). ", "known_errors": "Our lab check was on OH, water and small molecules on oxides, half of them on TiO₂. r²SCAN missed 14 measured shifts between two lines of one element in one sample by 0.30 eV on average, or 11% of their mean size (HSE06 by 0.31 eV and PBEsol by 0.29 eV), and by 1.1 at most, and had the right sign in 14 of the 14 of 0.2 eV or more. It missed 4 distances between lines of unlike elements by 0.34 eV on average, or 0.16% (HSE06 by 0.26 eV and PBEsol by 0.53 eV), and by 0.5 at most. That met our own marks. It had no case like this one, with such a species on this sort of substrate, so these values' errors may be larger. A transition metal's own line in a compound is less sure: r²SCAN missed 6 measured shifts of Ti, Cr, Fe and Co between gases by 0.45 eV on average, or 18% (HSE06 by 0.30 eV). The scale of W and Hf is set in a metallic crystal, and carries over to other materials less well. On such scales r²SCAN's binding energies of gases were off from measurements by -0.1 to +0.1 eV for Sn, -1.2 to -0.3 eV for Ti, -1.1 to -0.3 eV for Cr, +0.3 to +0.4 eV for Fe and +0.2 to +0.9 eV for Co (at most 0.3%), and no other element was tested. A distance between such a line and another element's has that error too, and shifts between like compounds should be surer. On the molecules by which we chose the PAW files, r²SCAN's shifts differed on average from those of all-electron PySCF, whose whole core relaxes, by 0.07 eV for W (1%; 4 molecules; 0.03 eV in the final-state part alone), 0.03 eV for F (3%; 8 molecules; 0.01 eV in the final-state part alone), 0.04 eV for Hf (2%; 3 molecules; 0.25 eV in the final-state part alone) and 0.03 eV for O (2%; 8 molecules; 0.05 eV in the final-state part alone). In tests on a few insulators and semiconductors, a line moved by 0.03 eV on average and 0.16 at most with the holes twice as far apart, at the same coverage (21 holes, in PBEsol); by 0.03 eV on average and 0.10 at most with a thicker slab (9 holes, in PBEsol); by 0.01 eV on average and 0.08 at most with a finer k-mesh (15 holes, in PBEsol); by 0.03 eV on average and 0.13 at most with a cutoff of 600 eV and exact projectors (9 holes, in r²SCAN). Between our thin slabs of one compound, the distance of the substrate's own lines from each other varies by up to about 0.4 eV (0.7 in SrTiO₃). No shift of a surface species from a free molecule was checked against measurements, and such a one also has the error of the face's vacuum level. The lines are for this coverage, and include the field of the species in the other cells. In three PBEsol tests outside metals, a quarter of the coverage moved a line by 0.14 to 0.37 eV, or 14 to 27% of the species' change to the vacuum level. A line also depends on its structure: bonds 0.02 Å shorter moved one molecule's Hf 4f by 0.22 eV.", "not_calculated": "The lines of 1 further sort of atom in or beside the species.", "substrate": {"about": "Its own lines are of a hole on one atom near the clean slab's middle, which is only 4 Å under its outermost atoms, moved by their initial-state shifts to the mean of that element's atoms there.", "binding_energy_eV": {"Hf 4f7/2": {"r²SCAN": 21.57, "HSE06": 21.54, "PBEsol": 21.24}, "O 1s": {"r²SCAN": 535.48, "HSE06": 535.48, "PBEsol": 535.65}}, "standard_deviation_of_those_atoms'_levels_in_r²SCAN_eV": {"Hf": 0.1, "O": 0.33}, "electronic_permittivity_in_the_slab's_middle_in_r²SCAN": 4.6, "change_of_the_vacuum_level_from_the_clean_face's_in_r²SCAN_eV": 1.11}, "lines": [{"line": "W 4f7/2", "atom": "W1", "which_is": "W in F5W, bonded to 5 F, and to 2 O of the surface", "atoms_like_it_with_itself": 1, "bond_lengths_ang": {"F": [1.84, 1.86, 1.88, 2.08, 2.27], "surface O": [1.8, 1.97]}, "height_over_the_clean_face's_outermost_heavy_atom_ang": 1.6, "doubt": "Its energy was slow to settle, probably as electrons drifted into a level that the hole pulls down. So every functional's value may include some or all of that transfer, and a measured line may be split, or lie higher. The functionals differ by over 1 eV, which is far more than usual.", "binding_energy_eV": {"r²SCAN": 41.69, "HSE06": 42.18, "PBEsol": 41.14}, "shifts": [{"from": "free WF6's W bonded to 6 F", "eV": {"r²SCAN": -4.18, "HSE06": -4.26, "PBEsol": -4.04}, "initial-state_part_in_r²SCAN_eV": -2.16, "final-state_part_in_r²SCAN_eV": -2.02}], "in_r²SCAN": {"bader_charge_without_and_with_the_hole_e": [3.28, 3.11], "species'_gain_of_bader_electrons_with_the_hole": 0.65, "correction_for_the_hole's_images_already_included_eV": 2.51}}, {"line": "F 1s", "atom": "F2", "which_is": "F, bonded to 3 Hf of the surface", "atoms_like_it_with_itself": 1, "bond_lengths_ang": {"surface Hf": [2.18, 2.2, 2.34]}, "height_over_the_clean_face's_outermost_heavy_atom_ang": -1.5, "binding_energy_eV": {"r²SCAN": 690.62, "HSE06": 690.53, "PBEsol": 690.57}, "shifts": [{"from": "free WF6's F bonded to W", "eV": {"r²SCAN": -2.77, "HSE06": -2.92, "PBEsol": -2.77}, "initial-state_part_in_r²SCAN_eV": -1.41, "final-state_part_in_r²SCAN_eV": -1.36}], "in_r²SCAN": {"bader_charge_without_and_with_the_hole_e": [-0.79, -0.05], "species'_gain_of_bader_electrons_with_the_hole": 0.12, "correction_for_the_hole's_images_already_included_eV": 2.23}}, {"line": "F 1s", "atom": "F3", "which_is": "F in F5W, bonded to W, and to Hf of the surface", "atoms_like_it_with_itself": 2, "bond_lengths_ang": {"W": [2.08], "surface Hf": [2.23]}, "height_over_the_clean_face's_outermost_heavy_atom_ang": 0.8, "binding_energy_eV": {"r²SCAN": 689.62, "HSE06": 689.57, "PBEsol": 689.64}, "shifts": [{"from": "free WF6's F bonded to W", "eV": {"r²SCAN": -3.77, "HSE06": -3.88, "PBEsol": -3.7}, "initial-state_part_in_r²SCAN_eV": -2.47, "final-state_part_in_r²SCAN_eV": -1.3}], "in_r²SCAN": {"bader_charge_without_and_with_the_hole_e": [-0.73, -0.03], "species'_gain_of_bader_electrons_with_the_hole": 0.22, "range_of_the_like_atoms'_initial-state_shifts_from_this_one_eV": [0.0, 0.24], "correction_for_the_hole's_images_already_included_eV": 2.46}}, {"line": "F 1s", "atom": "F4", "which_is": "F in F5W, bonded to W", "atoms_like_it_with_itself": 2, "bond_lengths_ang": {"W": [1.86]}, "height_over_the_clean_face's_outermost_heavy_atom_ang": 2.8, "binding_energy_eV": {"r²SCAN": 689.62, "HSE06": 689.63, "PBEsol": 689.65}, "shifts": [{"from": "free WF6's F bonded to W", "eV": {"r²SCAN": -3.78, "HSE06": -3.83, "PBEsol": -3.69}, "initial-state_part_in_r²SCAN_eV": -2.42, "final-state_part_in_r²SCAN_eV": -1.36}], "in_r²SCAN": {"bader_charge_without_and_with_the_hole_e": [-0.58, 0.06], "species'_gain_of_bader_electrons_with_the_hole": 0.34, "correction_for_the_hole's_images_already_included_eV": 2.71}}, {"line": "F 1s", "atom": "F5", "which_is": "F in F5W, bonded to W", "atoms_like_it_with_itself": 1, "bond_lengths_ang": {"W": [1.84]}, "height_over_the_clean_face's_outermost_heavy_atom_ang": 2.9, "binding_energy_eV": {"r²SCAN": 690.04, "HSE06": 690.06, "PBEsol": 690.06}, "shifts": [{"from": "free WF6's F bonded to W", "eV": {"r²SCAN": -3.35, "HSE06": -3.39, "PBEsol": -3.28}, "initial-state_part_in_r²SCAN_eV": -1.97, "final-state_part_in_r²SCAN_eV": -1.38}], "in_r²SCAN": {"bader_charge_without_and_with_the_hole_e": [-0.57, 0.06], "species'_gain_of_bader_electrons_with_the_hole": 0.35, "correction_for_the_hole's_images_already_included_eV": 2.71}}, {"line": "Hf 4f7/2", "atom": "Hf6", "which_is": "surface Hf bonded to 5 O, and to 2 F of the species", "atoms_like_it_with_itself": 1, "bond_lengths_ang": {"O": [2.05, 2.1, 2.15, 2.24, 2.25], "species F": [2.05, 2.18]}, "height_over_the_clean_face's_outermost_heavy_atom_ang": -0.8, "binding_energy_eV": {"r²SCAN": 22.16, "HSE06": 22.18, "PBEsol": 21.78}, "shifts": [{"from": "the substrate's own line", "eV": {"r²SCAN": 0.59, "HSE06": 0.65, "PBEsol": 0.54}, "initial-state_part_in_r²SCAN_eV": 0.41, "final-state_part_in_r²SCAN_eV": 0.18}], "in_r²SCAN": {"bader_charge_without_and_with_the_hole_e": [2.71, 2.86], "correction_for_the_hole's_images_already_included_eV": 2.27}}, {"line": "O 1s", "atom": "O7", "which_is": "surface O bonded to Hf, and to W of the species", "atoms_like_it_with_itself": 1, "bond_lengths_ang": {"Hf": [2.11], "species W": [1.8]}, "height_over_the_clean_face's_outermost_heavy_atom_ang": 0.6, "binding_energy_eV": {"r²SCAN": 536.02, "HSE06": 536.08, "PBEsol": 536.09}, "shifts": [{"from": "the substrate's own line", "eV": {"r²SCAN": 0.54, "HSE06": 0.59, "PBEsol": 0.43}, "initial-state_part_in_r²SCAN_eV": 0.45, "final-state_part_in_r²SCAN_eV": 0.09}], "in_r²SCAN": {"bader_charge_without_and_with_the_hole_e": [-1.05, -0.68], "correction_for_the_hole's_images_already_included_eV": 2.5}}, {"line": "Hf 4f7/2", "atom": "Hf8", "which_is": "surface Hf bonded to 6 O, and to F of the species", "atoms_like_it_with_itself": 2, "bond_lengths_ang": {"O": [2.07, 2.09, 2.11, 2.11, 2.13, 2.2], "species F": [2.2]}, "height_over_the_clean_face's_outermost_heavy_atom_ang": -1.4, "binding_energy_eV": {"r²SCAN": 21.71, "HSE06": 21.7, "PBEsol": 21.35}, "shifts": [{"from": "the substrate's own line", "eV": {"r²SCAN": 0.14, "HSE06": 0.16, "PBEsol": 0.11}, "initial-state_part_in_r²SCAN_eV": 0.03, "final-state_part_in_r²SCAN_eV": 0.11}], "in_r²SCAN": {"bader_charge_without_and_with_the_hole_e": [2.65, 2.81], "range_of_the_like_atoms'_initial-state_shifts_from_this_one_eV": [0.0, 0.24], "correction_for_the_hole's_images_already_included_eV": 2.24}}, {"line": "Hf 4f7/2", "atom": "Hf9", "which_is": "surface Hf bonded to 5 O, and to F of the species", "atoms_like_it_with_itself": 1, "bond_lengths_ang": {"O": [1.99, 2.02, 2.06, 2.13, 2.17], "species F": [2.34]}, "height_over_the_clean_face's_outermost_heavy_atom_ang": -1.2, "binding_energy_eV": {"r²SCAN": 21.99, "HSE06": 22.0, "PBEsol": 21.66}, "shifts": [{"from": "the substrate's own line", "eV": {"r²SCAN": 0.42, "HSE06": 0.46, "PBEsol": 0.42}, "initial-state_part_in_r²SCAN_eV": 0.29, "final-state_part_in_r²SCAN_eV": 0.13}], "in_r²SCAN": {"bader_charge_without_and_with_the_hole_e": [2.63, 2.77], "correction_for_the_hole's_images_already_included_eV": 2.2}}], "agreement_of_the_functionals": {"shifts_whose_sign_they_agree_on": 9, "shifts_whose_sign_they_disagree_on": 0, "their_mean_span": "0.13 eV, or 6% of the shifts' mean size"}, "clean_face's_top_atoms'_binding_energies_in_r²SCAN_eV": ["O bonded to 2 Hf, 0.0 Å deep: 534.35", "Hf bonded to 6 O, 1.4 Å deep: 21.67", "O bonded to 3 Hf, 0.5 Å deep: 535.17", "Hf bonded to 7 O, 1.4 Å deep: 21.33", "O bonded to 4 Hf, 2.2 Å deep: 535.37", "O bonded to 3 Hf, 1.0 Å deep: 535.04", "O bonded to 3 Hf, 2.5 Å deep: 535.28"], "structure": {"about": "In Å, with z along the outward normal. The atoms with lines are numbered, and the rest of the species and the slab's nearest atoms follow.", "cell_ang": [[11.87, 0.0, 0.0], [-4.945, 11.033, 0.0], [0.0, 0.0, 22.0]], "atoms": ["W1 0.00 0.00 0.00", "F2 -1.23 1.19 -3.06", "F3 1.87 -0.41 -0.82", "F4 1.32 0.38 1.26", "F5 -1.01 0.73 1.36", "Hf6 -2.54 -0.43 -2.42", "O7 0.20 1.50 -0.97", "Hf8 0.87 1.88 -2.94", "Hf9 -2.42 3.19 -2.80", "F -2.22 -0.03 -0.43", "F -0.03 -1.73 0.73", "O -0.51 -0.99 -1.62", "O -2.31 2.83 -4.76", "O -3.47 1.59 -2.15", "O -1.54 -1.29 -3.99", "O -0.39 3.59 -2.76", "O 2.80 1.53 -2.28", "O 1.98 3.46 -3.72", "O -3.61 -2.20 -2.10", "O 1.22 -0.12 -3.51", "O -2.97 5.14 -2.16", "O -4.26 -0.26 -3.69", "O -4.41 3.58 -3.56", "O 0.42 1.80 -5.09", "Hf 3.19 -0.60 -2.61", "O 2.07 -2.32 -2.22", "Hf 0.27 -2.12 -3.16", "Hf -4.07 3.63 -5.65", "Hf -1.32 1.90 -6.32", "Hf 1.57 -0.02 -5.59", "Hf -5.53 -1.82 -3.00", "Hf -5.42 1.65 -3.03", "Hf 3.89 3.35 -2.50", "Hf 1.70 3.40 -5.86", "Hf -4.85 5.56 -3.05"]}, "run_times": ["the ground state of a slab in VASP, in PBEsol and then r²SCAN and then HSE06, with its answer to a field (115 atoms): 3,264 s on 16 vCPUs (AMD EPYC).", "a core hole of a slab in VASP, in PBEsol and then r²SCAN and then HSE06, 9 runs (115 atoms): 1,194 to 2,253 s each on 16 vCPUs (AMD EPYC, Intel Xeon)."]}